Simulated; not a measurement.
{"formula": "Bi2SeCl2", "space_group": "C2/m", "property": "band gap", "method": {"name": "HSE06, without phonons or spin–orbit coupling, but for the values that name the coupling", "program": "dft", "known_error": "In our tests on 56 compounds of Tl, Pb or Bi, HSE06 without spin–orbit coupling missed the measured gap by 0.5 eV on average, and was usually too wide."}, "notes": ["HSE06's band edges were sought on its k-mesh, at points where the ground state's bands lie at or near their edges, and where its own levels pointed to a narrower gap. So a place that symmetry doesn't fix is usually taken from those bands, and is only rough.", "The change that spin–orbit coupling makes to the gap is from HSE06 made self-consistent with it.", "The gap with the coupling is the one to compare with measurement.", "In our tests on 16 gaps under 4 eV, HSE06 with the coupling was 0.2 eV narrower than measured on average, and it can be 1 eV narrower in an ionic crystal.", "Coordinates of k are in the reciprocal axes of the conventional cell."], "caution": "Some of these results are doubtful; see the notes after them.", "values": {"band_gap_eV": 1.14, "gap_type": "indirect", "valence_top_at": "zone-boundary point k = (0, 0, 0.5)", "conduction_bottom_at": "near k = (0.5, 0, −0.33)", "least_direct_gap_eV": 1.26, "least_direct_gap_at": "zone-boundary point k = (0, 0, 0.5)", "band_gap_with_spin_orbit_eV": 0.05, "least_direct_gap_with_spin_orbit_eV": 0.21}, "structure": {"cell": {"a": 17.085, "b": 4.255, "c": 8.63, "beta": 104.65}, "sites": [["Bi", "4i", 0.1264, 0, 0.4564], ["Bi", "4i", 0.3165, 0, 0.0555], ["Se", "4i", 0.2822, 0, 0.3553], ["Cl", "4i", 0.0499, 0, 0.6982], ["Cl", "4i", 0.3958, 0, 0.7817]], "relaxed_in": "r²SCAN+rVV10", "starting_structure": "a calculated one from the Alexandria database"}, "ground_state": {"method": "r²SCAN+rVV10", "program": "dft", "energy_above_hull_meV_per_atom": 47, "band_gap_eV": 0.88, "band_gap_with_spin_orbit_eV": 0.0, "magnetic_order": "none"}, "notes_on_the_results": {"notes": ["At their nearest, the two edges' k-points lie 0.25 Å⁻¹ apart.", "In so narrow a gap the coupling may have inverted the bands, which this calculation doesn't check.", "The remaining notes are on the crystal's structure and ground state.", "Spin–orbit coupling takes the ground state's density of states at the Fermi level from 0.00 to 0.02 per eV per atom."]}, "run_times": {"this_property": ["HSE06 single point with band energies (10 atoms, 80 k-points, bands at 4 k-points): 35 s on 32 vCPUs (Intel Xeon).", "HSE06 single point with band energies, 2 runs (10 atoms): 16 s (15 k-points, bands at 5 k-points) and 23 s (30 k-points, bands at 4 k-points) on 16 vCPUs (Intel Xeon).", "HSE06+SOC single point with band energies, 4 runs (10 atoms, 30 k-points): from 2.2 min (bands at 3 k-points) to 2.8 min (bands at 7 k-points) on 32 vCPUs (Intel Xeon), summing to 9.9 min.", "Together these used 5.8 vCPU-hours."]}}